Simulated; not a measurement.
{"material": "amorphous Nb₇₈Ta₁₅Ti₇ oxide", "nominal_atomic_percent": {"Nb": 22.51, "O": 71.14, "Ta": 4.33, "Ti": 2.02}, "how_its_cells_were_made": "The learned potential PET-MAD-S 1.6 cooled 6 melts of about 98 atoms (starting temperature 3200 to 3800 K) at 70 to 84 K/ps, with its pressure corrected to DFT's, to 45% of their starting temperature, and then to 300 K in a few ps. VASP, in r²SCAN+rVV10 without spin, then relaxed each glass's atoms and volume at 0 K. Springs kept the hot anions from pairing. So fast a quench leaves more disorder than a real glass has, and the composition may really crystallise or unmix.", "cell": "Number 6 of 6. One cell's values scatter about the glass's.", "atoms_in_the_cell": {"Nb": 22, "O": 69, "Ta": 4, "Ti": 2}, "structure": {"method": "A learned potential's quench, last relaxed in r²SCAN+rVV10 by our DFT code.", "cubic_cell_side_angstrom": 11.1, "positions_angstrom": {"Nb": [[8.3, 3.55, 2.99], [10.24, 11.09, 5.54], [1.73, 8.95, 9.12], [7.6, 10.01, 0.35], [2.31, 1.67, 0.5], [2.7, 9.89, 5.52], [6.17, 0.43, 9.21], [10.13, 0.24, 2.39], [2.21, 9.44, 1.79], [7.77, 5.45, 7.2], [10.78, 6.3, 2.92], [0.43, 5.06, 10.91], [7.04, 4.65, 10.68], [6.15, 9.51, 6.56], [3.4, 2.63, 5.58], [3.37, 1.01, 8.15], [9.21, 2.08, 0.02], [9.08, 8.89, 8.41], [3.52, 4.51, 11.05], [7.51, 6.89, 4.38], [10.84, 5.03, 6.14], [2.59, 6.37, 5.91]], "O": [[4.86, 2.23, 7.02], [0.92, 2.01, 1.75], [2.24, 1.01, 9.83], [10.43, 3.46, 11.09], [11.03, 8.69, 8.77], [0.42, 6.23, 4.76], [1.88, 3.56, 10.65], [9.56, 10.3, 4.03], [9.21, 1.94, 2.03], [4.98, 7.24, 10.59], [7.84, 3.57, 1.05], [2.29, 2.23, 4.05], [2.41, 2.38, 7.38], [0.9, 10.67, 5.67], [0.31, 3.54, 5.32], [4.08, 6.31, 6.94], [9.04, 5.93, 5.73], [7.42, 5.03, 3.59], [9.56, 1.59, 6.41], [1.21, 5.63, 7.11], [2.93, 11.08, 1.31], [4.27, 5.49, 1.62], [6.5, 8.78, 1.3], [9.62, 4.32, 7.57], [5.09, 2.55, 4.63], [10.42, 5.97, 1.1], [3.7, 2.73, 0.98], [10.22, 0.5, 0.4], [8.59, 7.19, 8.0], [6.57, 5.61, 8.86], [11.09, 5.81, 9.44], [3.63, 8.0, 1.78], [9.66, 9.84, 6.83], [3.16, 6.57, 4.11], [3.32, 0.5, 6.02], [3.04, 4.39, 5.57], [10.78, 1.35, 3.91], [4.57, 9.22, 5.68], [7.28, 1.48, 7.91], [8.78, 9.07, 10.36], [1.4, 4.79, 2.73], [2.17, 5.91, 0.37], [0.48, 10.1, 2.14], [7.47, 9.95, 8.18], [8.16, 3.42, 9.64], [7.62, 0.81, 10.66], [9.16, 7.18, 3.36], [2.95, 7.61, 8.9], [5.01, 10.78, 7.87], [9.9, 1.58, 9.21], [10.03, 4.29, 3.25], [8.38, 10.57, 1.92], [7.34, 8.5, 5.45], [2.68, 9.73, 3.7], [5.71, 8.12, 7.89], [4.73, 1.54, 9.54], [6.58, 6.06, 5.98], [2.09, 8.21, 6.26], [1.13, 7.46, 2.43], [3.85, 5.04, 9.33], [7.36, 3.61, 6.75], [5.91, 10.17, 10.46], [5.47, 3.91, 10.84], [2.41, 10.32, 8.04], [6.95, 6.12, 0.74], [6.09, 7.19, 3.27], [6.6, 0.17, 5.74], [7.71, 2.4, 4.33], [1.82, 9.16, 10.95]], "Ta": [[6.44, 2.04, 5.86], [5.44, 7.25, 1.36], [8.93, 2.48, 7.96], [4.74, 6.78, 8.75]], "Ti": [[0.77, 2.92, 3.46], [2.65, 6.19, 2.42]]}}, "density": {"method": "The volume that VASP's r²SCAN+rVV10 gave after the learned potential's quench.", "known_error": "It was 4% from the measured density (root mean square) in 45 oxide glasses and dense films.", "g_per_cm3": 4.82}, "thermal_conductivity": {"method": "Calculated by the harmonic theory of Allen and Feldman, in r²SCAN+rVV10 without spin, by our plane-wave PAW DFT code. That relaxed the cell's atoms again at its volume, to 0.003 eV/Å, and found its force constants by perturbation theory, at 500 eV and Γ. They were interpolated to 4×4×4 wavevectors, with the long-ranged forces of the Born charges. A mode's diffusivity sums its couplings to the others by the heat flux, and we gave that sum's delta function a Gaussian's standard deviation of 1.1 meV, which is four spacings of the lower half of the modes. The modes have Bose–Einstein statistics, and the structure is frozen at every temperature. Anharmonicity, the long free paths of sound waves, any electrons' heat and a film's interfaces are left out.", "known_error": "It usually reads low, and it failed its check on films. For about 55 bulk oxide glasses at room temperature, it gave a median 0.8 of the measured value, and 0.65 to 1.1 for eight in ten. About a quarter of those were measured as diffusivities, which we multiplied by our own heat capacities. For 19 oxide and nitride films the median was 0.8 too, but that range was 0.5 to 1.6, and it predicted the changes between one laboratory's films no better than assuming none. In–Zn and In–Ga–Zn oxides read 0.45 to 0.75, and no oxide of Hf or Zr could be checked. Other temperatures are nearly unchecked, and the cold values can be much lower still, as Si₃N₄'s was at 100 K.", "at_300_k_w_per_m_k": 0.793, "along_x_y_and_z_at_300_k_w_per_m_k": [0.752, 0.764, 0.863], "by_temperature_w_per_m_k": {"100 K": 0.405, "150 K": 0.56, "200 K": 0.665, "250 K": 0.74, "300 K": 0.793, "400 K": 0.861, "500 K": 0.901, "600 K": 0.925}}, "dielectric_response": {"method": "Perturbation theory in r²SCAN+rVV10 by our DFT code, on a shifted 2×2×2 mesh, with the ions' part from the harmonic modes at Γ. One soft mode can dominate that part in a cell.", "known_error": "These weren't themselves checked against measurements. In 356 oxide cells both constants were a median 2% above those of a method in VASP, whose static constant erred by about 25% against measured oxides. That one was 1.6 to 1.8 times too high for five of nine films with much La or Zr, and only 0.4 to 0.6 of the four highest measured constants, those of Nb₂O₅, SrTa₂O₆, LaLuO₃ and a bismuth borate.", "electronic_dielectric_constant": 4.71, "static_dielectric_constant": 28.8, "mean_born_charges_e": {"Nb": 6.38, "O": -2.61, "Ta": 7.3, "Ti": 5.38}}, "run_times": ["r²SCAN+rVV10 relaxation, perturbation theory with a field and Allen–Feldman sums in our DFT code (97 atoms): 568 s on 16 vCPUs (AMD EPYC)."]}